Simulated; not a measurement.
{"formula": "K2PuF6", "space_group": "Immm", "property": "magnetic ordering temperature, exchange couplings and magnons", "method": {"name": "r²SCAN+U (U = 1 eV on Pu) fit to collinear orders' energies, with a classical Monte Carlo", "program": "The DFT code and UppASD 6.0.2", "known_error": "Our tests had too few crystals with such spins to give its error."}, "notes": ["These values belong to the calculated collinear order, which may well not be the real one, and another order would have others.", "The couplings are from the energies of collinear orders, with the relaxed crystal held. 16 runs were made, in cells of up to 36 atoms. The k-meshes have 18 to 36 points. The order's distortion, which is averaged out of the structure, is left out of these runs too. It lowers the calculated order, so the model can understate that order's stability and its ordering temperature.", "The Curie–Weiss temperature is much rougher than an ordering temperature, and can have the wrong sign where couplings compete.", "With the same couplings, quantum spins S would have mean-field and Curie–Weiss temperatures (S + 1)/S times as large as these classical ones.", "With a U the couplings and magnons may still be too strong. Classical spins order too low, which can hide that in the temperature.", "The remaining notes are on the crystal's structure and ground state.", "r²SCAN+U can choose the wrong magnetic order, or give one to a crystal that really has none."], "caution": "Some of these results are doubtful; see the notes after them.", "values": {"curie_temperature_K": null}, "structure": {"cell": {"a": 4.048, "b": 6.057, "c": 12.364}, "sites": [["K", "4i", 0, 0, 0.3313], ["Pu", "2a", 0, 0, 0], ["F", "4h", 0, 0.2966, 0.5], ["F", "8l", 0, 0.2196, 0.1412]], "relaxed_in": "r²SCAN+U (U = 1 eV on Pu)", "starting_structure": "a calculated one, made by putting other elements into a structure from the Materials Project or the Crystallography Open Database and relaxing it with the learned potential PET-OMat"}, "ground_state": {"method": "r²SCAN+U", "program": "dft", "energy_above_hull_meV_per_atom": 0, "magnetic_order": "ferromagnetic", "kind_of_order_is_decided_in_this_method": false}, "notes_on_the_results": {"notes": ["Because of the f moments of Pu, none of the figures below is given as a value.", "They are fitted to E = −Σ J e·e over pairs of unit vectors, so a positive J favours parallel spins. There are 5 couplings, out to 8.1 Å, which take in those of longer bonds. Of the couplings, 1 is too small to tell from none, and taken as none. The fit misses the energies by 0.00 meV per spin, where those energies span 0.07 meV per spin. The spins are Pu 4.0 μB, by the orders' net moments. Spin–orbit coupling is left out, and the functional describes the f moments of Pu badly, so what follows may be far from the truth. One of the orders lies 0.07 meV per spin below the calculated order.", "The chief couplings in meV, each with the first atom's number of such neighbours: Pu–Pu −0.04 (2 at 4.05 Å), 0.00 (8 at 7.18 Å), 0.00 (4 at 7.28 Å), 0.00 (2 at 8.10 Å).", "All of one atom's couplings add up to: Pu −0.07 meV.", "Cooled in UppASD, the model ends in a spiral or canted state, 0.07 meV per spin below this order. In that state the Pu–Pu pairs at 4.05 Å that are parallel in this order have a mean cosine of −1.00, and the Pu–Pu pairs at 7.18 Å that are parallel in this order have a mean cosine of 0.00.", "In a classical Monte Carlo (UppASD) the cooled state orders at 0.04 K, against 0.29 K in mean field. That state isn't the collinear order that was calculated. In one direction its order has next to no stiffness, since its layers or chains are hardly coupled or since couplings cancel, and a lone layer or chain of such spins never quite orders. So the Monte Carlo's figure is only an estimate: the temperature at which the order spreads across the finite sample that was simulated, or across one of its layers. Whether and where the real crystal orders would depend on its anisotropy and on quantum fluctuations, which are left out. The Curie–Weiss temperature is −0.25 K for these classical spins.", "The remaining notes are on the crystal's structure and ground state.", "The ground state's moments on plutonium are the spins alone, without the orbital moments that spin–orbit coupling brings. The real moments on plutonium, and their order, may be quite different, or they may vanish.", "The magnetic order is undecided, since the lowest states are too close to rank with confidence.", "The gap depends on the order: in r²SCAN+U and on the same k-points, another state, with opposed spins and no net moment, has a gap that is 0.18 eV wider.", "An order of the f orbitals strains the crystal by up to 0.3% and shifts atoms by up to 0.03 Å, which is averaged out in the structure that is given."]}, "run_times": {"this_property": ["r²SCAN+U single point, 8 runs (18 atoms, spin-polarised): from 40 s to 92 s (both of those: 36 k-points) on 4 vCPUs (Intel Xeon), summing to 8.0 min.", "r²SCAN+U single point, 8 runs (36 atoms, spin-polarised): from 19 s (25 k-points) to 79 s (24 k-points) on 16 vCPUs, summing to 5.8 min.", "UppASD, classical Heisenberg Monte Carlo temperature scan with the model's ground state (1 spin and 8 couplings per cell, supercells of some thousands of spins): 25 s on 16 vCPUs (AMD EPYC).", "Together these used 2.2 vCPU-hours."]}}